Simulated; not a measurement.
{"material": "amorphous Hf₅₁Al₃₆Zr₁₃ oxide", "nominal_atomic_percent": {"Al": 12.77, "Hf": 18.09, "O": 64.54, "Zr": 4.61}, "how_its_cells_were_made": "The learned potential PET-MAD-S 1.6 cooled 6 melts of about 100 atoms (starting temperature 4000 to 4500 K) at 88 to 99 K/ps, with its pressure corrected to DFT's, to 45% of their starting temperature, and then to 300 K in a few ps. VASP, in r²SCAN+rVV10 without spin, then relaxed each glass's atoms and volume at 0 K. Springs kept the hot anions from pairing. So fast a quench leaves more disorder than a real glass has, and the composition may really crystallise or unmix.", "cell": "Number 5 of 6. One cell's values scatter about the glass's.", "atoms_in_the_cell": {"Al": 14, "Hf": 18, "O": 65, "Zr": 4}, "structure": {"method": "A learned potential's quench, last relaxed in r²SCAN+rVV10 by our DFT code.", "cubic_cell_side_angstrom": 10.597, "positions_angstrom": {"Al": [[7.81, 9.59, 2.73], [9.34, 1.17, 8.82], [6.12, 8.08, 8.6], [8.55, 2.37, 2.91], [9.2, 5.51, 2.92], [4.15, 6.71, 9.96], [3.13, 8.97, 8.02], [10.51, 9.05, 1.93], [1.97, 6.58, 7.65], [6.85, 2.54, 9.32], [7.16, 5.53, 8.3], [0.07, 0.76, 4.16], [3.89, 8.96, 4.4], [0.27, 1.19, 0.98]], "Hf": [[6.81, 4.54, 5.02], [6.05, 1.06, 4.15], [3.25, 0.99, 5.68], [0.62, 6.3, 10.37], [5.97, 0.5, 7.31], [8.09, 7.28, 10.58], [5.75, 4.47, 1.47], [2.51, 3.93, 0.81], [6.47, 7.17, 3.34], [0.92, 8.35, 5.25], [3.57, 1.17, 2.07], [4.46, 3.58, 7.57], [9.98, 5.64, 6.23], [0.23, 9.35, 9.04], [3.57, 6.06, 5.46], [9.04, 3.91, 0.33], [1.18, 3.6, 8.15], [2.39, 7.68, 2.14]], "O": [[6.28, 8.86, 2.29], [8.32, 4.1, 2.32], [4.42, 8.54, 9.26], [1.32, 8.4, 7.55], [0.52, 4.21, 10.31], [1.96, 1.6, 0.57], [0.38, 5.68, 8.19], [9.68, 7.64, 6.06], [8.76, 2.82, 9.28], [5.06, 1.9, 8.8], [2.45, 9.7, 5.3], [9.5, 10.19, 7.81], [0.33, 3.82, 6.34], [4.92, 10.24, 5.1], [7.75, 8.69, 4.25], [4.07, 7.61, 0.99], [5.18, 2.09, 6.17], [5.47, 0.6, 2.2], [3.5, 7.5, 6.99], [5.21, 4.92, 6.12], [4.18, 3.06, 1.63], [6.36, 3.92, 8.3], [6.7, 8.74, 10.24], [10.16, 9.99, 5.09], [9.92, 7.72, 9.73], [1.08, 8.41, 0.75], [3.41, 9.55, 2.64], [1.37, 6.43, 5.91], [8.84, 8.75, 1.58], [2.9, 4.97, 7.36], [0.48, 1.81, 8.51], [9.66, 6.02, 1.25], [1.48, 3.24, 2.38], [2.83, 4.49, 4.55], [7.89, 0.68, 3.02], [2.41, 6.67, 9.43], [0.31, 0.12, 2.43], [10.09, 0.22, 10.29], [9.52, 2.21, 1.35], [5.04, 7.52, 4.64], [2.89, 3.35, 9.43], [6.79, 6.34, 1.4], [10.35, 5.17, 4.18], [2.74, 7.48, 4.12], [4.02, 1.73, 3.95], [6.86, 3.19, 0.4], [7.73, 7.27, 8.42], [5.53, 6.35, 8.86], [1.9, 5.86, 1.37], [6.5, 9.16, 7.25], [4.29, 5.16, 0.32], [2.11, 10.01, 9.21], [7.36, 0.5, 5.78], [2.76, 2.31, 7.21], [0.51, 8.08, 3.25], [9.85, 2.29, 4.06], [7.07, 2.83, 4.1], [5.62, 5.18, 3.43], [1.53, 1.53, 4.77], [8.02, 5.11, 6.65], [7.97, 6.04, 4.12], [8.14, 5.35, 9.82], [4.12, 0.41, 0.15], [3.89, 10.55, 7.52], [7.42, 0.96, 8.65]], "Zr": [[3.03, 1.22, 9.23], [8.39, 9.3, 6.15], [1.12, 3.56, 4.31], [5.08, 9.37, 0.75]]}}, "density": {"method": "The volume that VASP's r²SCAN+rVV10 gave after the learned potential's quench.", "known_error": "It was 4% from the measured density (root mean square) in 45 oxide glasses and dense films.", "g_per_cm3": 6.97}, "thermal_conductivity": {"method": "Calculated by the harmonic theory of Allen and Feldman, in r²SCAN+rVV10 without spin, by our plane-wave PAW DFT code. That relaxed the cell's atoms again at its volume, to 0.003 eV/Å, and found its force constants by perturbation theory, at 500 eV and Γ. They were interpolated to 4×4×4 wavevectors, with the long-ranged forces of the Born charges. A mode's diffusivity sums its couplings to the others by the heat flux, and we gave that sum's delta function a Gaussian's standard deviation of 1.3 meV, which is four spacings of the lower half of the modes. The modes have Bose–Einstein statistics, and the structure is frozen at every temperature. Anharmonicity, the long free paths of sound waves, any electrons' heat and a film's interfaces are left out.", "known_error": "It usually reads low, and it failed its check on films. For about 55 bulk oxide glasses at room temperature, it gave a median 0.8 of the measured value, and 0.65 to 1.1 for eight in ten. About a quarter of those were measured as diffusivities, which we multiplied by our own heat capacities. For 19 oxide and nitride films the median was 0.8 too, but that range was 0.5 to 1.6, and it predicted the changes between one laboratory's films no better than assuming none. In–Zn and In–Ga–Zn oxides read 0.45 to 0.75, and no oxide of Hf or Zr could be checked. Other temperatures are nearly unchecked, and the cold values can be much lower still, as Si₃N₄'s was at 100 K.", "at_300_k_w_per_m_k": 0.856, "along_x_y_and_z_at_300_k_w_per_m_k": [0.881, 0.893, 0.794], "by_temperature_w_per_m_k": {"100 K": 0.369, "150 K": 0.538, "200 K": 0.675, "250 K": 0.779, "300 K": 0.856, "400 K": 0.956, "500 K": 1.01, "600 K": 1.05}}, "dielectric_response": {"method": "Perturbation theory in r²SCAN+rVV10 by our DFT code, on a shifted 2×2×2 mesh, with the ions' part from the harmonic modes at Γ. One soft mode can dominate that part in a cell.", "known_error": "These weren't themselves checked against measurements. In 356 oxide cells both constants were a median 2% above those of a method in VASP, whose static constant erred by about 25% against measured oxides. That one was 1.6 to 1.8 times too high for five of nine films with much La or Zr, and only 0.4 to 0.6 of the four highest measured constants, those of Nb₂O₅, SrTa₂O₆, LaLuO₃ and a bismuth borate.", "electronic_dielectric_constant": 3.87, "static_dielectric_constant": 15.8, "mean_born_charges_e": {"Al": 2.96, "Hf": 4.79, "O": -2.28, "Zr": 5.19}}, "run_times": ["r²SCAN+rVV10 relaxation, perturbation theory with a field and Allen–Feldman sums in our DFT code (101 atoms): 614 s on 16 vCPUs (AMD EPYC)."]}